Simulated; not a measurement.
{"formula": "Sc6AlSb2", "space_group": "P-62m", "property": "relaxed structure and formation energy", "method": {"name": "r²SCAN", "program": "dft", "known_error": "On compounds other than oxides and halides in our tests, it missed measured formation enthalpies by 0.06 eV per atom and volumes by 1.6% on average. Its competing phases and elements may have used any of our builds. Put on one zero, their energies agreed within 0.13 meV per atom in nine of ten, but about one magnetic run in fifty ended in another state."}, "notes": ["A learned potential took the relaxation's first steps, and DFT finished it. No distortion of lower symmetry was looked for, except any that an order of spins or orbitals brings, so the crystal may be unstable against one.", "The values with spin–orbit coupling rest on a further run, with no atom moved and the spins started along c. All the others leave it out.", "The hull is built from a list of measured and predicted phases of these elements, in the same method. Most of those were relaxed by a learned potential and then loosely by DFT, which in a few left the potential's cell as it was.", "In our tests the cohesive energies of 22 transition metals missed by 0.4 eV per atom on average, and a compound carries its elements' errors in proportion.", "The states at the Fermi level are averaged over about 0.1 eV.", "A label such as Sc1 counts that element's sites, in the structure's order.", "The formation energy is relative to hcp Sc (ferromagnetic in r²SCAN, unlike the real metal; the moments lower that metal by about 40 meV per Sc atom), fcc Al and rhombohedral Sb.", "Our list of phases has no other structure of this formula, so none was compared.", "r²SCAN can give a metal moments that are too large, or that the real one lacks, and can choose the wrong order."], "structure": {"cell": {"a": 7.587, "c": 4.208}, "sites": [["Sc", "3f", 0.4058, 0, 0], ["Sc", "3g", 0.7581, 0, 0.5], ["Al", "1a", 0, 0, 0], ["Sb", "2d", "1/3", "2/3", 0.5]], "relaxed_in": "r²SCAN", "before_relaxation": {"source": "a calculated one from the Alexandria database", "space_group": "P-62m", "cell": {"a": 7.752, "c": 3.981}, "sites": [["Sc", "3f", 0.3942, 0, 0], ["Sc", "3g", 0.7444, 0, 0.5], ["Al", "1a", 0, 0, 0], ["Sb", "2d", "1/3", "2/3", 0.5]]}}, "values": {"formation_energy_eV_per_atom": -0.697, "energy_above_hull_meV_per_atom": 28, "cohesive_energy_eV_per_atom": 4.35, "band_gap_eV": 0.0, "states_at_fermi_level_per_eV_per_atom": 0.65, "unenhanced_sommerfeld_coefficient_mJ_per_K2_per_mol_of_atoms": 1.54, "density_g_per_cm3": 4.28, "volume_Å3_per_atom": 23.31, "magnetic_order": "ferromagnetic", "kind_of_order_is_decided_in_this_method": true, "net_moment_μB_per_formula_unit": 5.73, "formation_energy_with_spin_orbit_eV_per_atom": -0.696, "band_gap_with_spin_orbit_eV": 0.0, "states_at_fermi_level_with_spin_orbit_per_eV_per_atom": 0.65, "dimensions_of_bonding": 3, "is_polar": false, "nearest_neighbours_Å": {"Sc–Al": 2.79, "Sc–Sb": 2.94}, "neighbours": {"Sc1": "1 Al at 3.08 Å, 4 Sb at 3.12 Å and 6 Sc (2 at 3.40 and 4 at 3.41 Å)", "Sc2": "2 Al at 2.79 Å, 2 Sb at 2.94 Å and 8 Sc (2 at 3.18, 2 at 3.40 and 4 at 3.41 Å)", "Al": "9 Sc (6 at 2.79 and 3 at 3.08 Å) [tricapped trigonal prism]", "Sb": "9 Sc (3 at 2.94 and 6 at 3.12 Å) [tricapped trigonal prism]"}, "lowest_mixture_of_other_formulas": [{"formula": "Sc2Sb", "space_group": "P4/nmm", "share_of_atoms": 0.667, "formation_energy_eV_per_atom": -0.899, "structure_is_from": "the Materials Project"}, {"formula": "Sc2Al", "space_group": "P6_3/mmc", "share_of_atoms": 0.333, "formation_energy_eV_per_atom": -0.376, "structure_is_from": "the Materials Project"}], "energy_above_that_mixture_meV_per_atom": 28}, "run_times": {"relaxation_and_ground_state": ["The learned potential PET-MAD, first guess at the structure, which DFT may not use (9 atoms): 11 s on 4 vCPUs (AMD EPYC).", "r²SCAN single point, 11 runs (9 atoms): from 15 s (270 k-points, light settings) to 69 s (588 k-points, spin-polarised) on 4 vCPUs (AMD EPYC), summing to 8.4 min.", "r²SCAN single point, 6 runs (18 atoms, spin-polarised): from 21 s (135 k-points, light settings) to 90 s (288 k-points) on 16 vCPUs (AMD EPYC), summing to 4.9 min.", "r²SCAN relaxation, 3 runs (spin-polarised, 6 steps): from 22 s (9 atoms, 225 k-points) to 66 s (18 atoms, 135 k-points) on 16 vCPUs (AMD EPYC), summing to 2.5 min.", "r²SCAN single point with band energies (9 atoms, 576 k-points, bands at 120 k-points, spin-polarised): 31 s on 16 vCPUs (AMD EPYC).", "r²SCAN single point with density of states (9 atoms, 112 k-points, 896-point k-mesh for the density of states, spin-polarised): 13 s on 16 vCPUs (AMD EPYC).", "r²SCAN+SOC single point with density of states (9 atoms, 112 k-points, 896-point k-mesh for the density of states): 38 s on 16 vCPUs (AMD EPYC).", "Together these used 2.9 vCPU-hours."]}}